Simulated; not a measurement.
{"formula": "CsLiPm2S4", "space_group": "Cmcm", "property": "band gap", "method": {"name": "HSE06, without phonons or spin–orbit coupling", "program": "our DFT code", "known_error": "In our tests on six semiconductors with 4f electrons in the core, HSE06's gap was narrower than the measured one, mostly an edge of absorption, by 0.35 eV on average and by up to 0.6."}, "notes": ["HSE06's band edges were sought on its k-mesh, at points where the ground state's bands lie at or near their edges, and where its own levels pointed to a narrower gap. So a place that symmetry doesn't fix is usually taken from those bands, and is only rough.", "Real 4f levels can lie within the gap, and absorb light below it.", "Coordinates of k are in the reciprocal axes of the conventional cell.", "The remaining notes are on the crystal's structure and ground state.", "Pm is calculated as trivalent, with its 4f electrons held in the core, so their moment and levels are left out. Its PAW file is pslibrary's, regenerated with an added f projector that was set by agreement with VASP."], "values": {"band_gap_eV": 2.68, "gap_type": "indirect", "valence_top_at": "near k = (0, 1, 0.39)", "conduction_bottom_at": "zone-boundary point k = (0, 1, 0)", "least_direct_gap_eV": 2.73, "least_direct_gap_at": "near k = (0, 1, 0.22)"}, "structure": {"cell": {"a": 4.149, "b": 14.063, "c": 14.291}, "sites": [["Cs", "4c", 0, 0.1045, 0.25], ["Li", "4c", 0, 0.8268, 0.25], ["Pm", "8f", 0, 0.3659, 0.0593], ["S", "4a", 0, 0, 0], ["S", "4c", 0, 0.4112, 0.25], ["S", "8f", 0, 0.2583, 0.6054]], "relaxed_in": "r²SCAN+rVV10", "starting_structure": "a calculated one from the Alexandria database"}, "ground_state": {"method": "r²SCAN+rVV10", "program": "our DFT code", "energy_above_hull_meV_per_atom": 0, "band_gap_eV": 2.11, "magnetic_order_without_4f_moments": "none"}, "notes_on_the_results": {"notes": ["At their nearest, the two edges' k-points lie 0.17 Å⁻¹ apart."]}, "run_times": {"this_property": ["Our DFT code, HSE06 single point with band energies (16 atoms, 24 k-points, bands at 6 k-points): 4.7 min on 16 vCPUs (Intel Xeon)."]}}